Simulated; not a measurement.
{"material": "amorphous Si₃₅Zr₁₅Te₅₀ oxide", "nominal_atomic_percent": {"O": 66.67, "Si": 11.67, "Te": 16.67, "Zr": 5.0}, "how_its_cells_were_made": "The learned potential PET-MAD-S 1.6 cooled 6 melts of about 101 atoms (starting temperature 3600 to 4100 K) at 80 to 90 K/ps, with its pressure corrected to DFT's, to 45% of their starting temperature, and then to 300 K in a few ps. VASP, in r²SCAN+rVV10 without spin, then relaxed each glass's atoms and volume at 0 K. Springs kept the hot anions from pairing. So fast a quench leaves more disorder than a real glass has, and the composition may really crystallise or unmix.", "cell": "Number 1 of 6. One cell's values scatter about the glass's.", "atoms_in_the_cell": {"O": 68, "Si": 12, "Te": 17, "Zr": 5}, "structure": {"method": "A learned potential's quench, last relaxed in r²SCAN+rVV10 by our DFT code.", "cubic_cell_side_angstrom": 11.573, "positions_angstrom": {"O": [[7.98, 6.86, 7.12], [4.8, 8.8, 2.77], [9.05, 10.97, 8.08], [10.22, 8.47, 7.18], [7.1, 9.25, 8.7], [9.2, 6.0, 2.79], [0.33, 3.79, 5.59], [2.76, 10.61, 10.97], [1.94, 1.92, 9.84], [1.34, 10.44, 6.67], [10.14, 3.49, 7.77], [5.69, 5.0, 7.76], [2.54, 9.91, 1.86], [3.51, 4.3, 6.33], [7.2, 6.85, 9.95], [11.26, 7.6, 10.6], [6.1, 5.83, 5.3], [6.72, 6.91, 2.72], [7.98, 1.2, 3.01], [7.88, 5.69, 0.64], [5.11, 10.37, 9.76], [5.41, 2.5, 6.94], [11.57, 4.63, 10.68], [8.67, 8.14, 1.39], [4.33, 1.02, 9.42], [9.2, 7.98, 4.49], [3.77, 3.52, 8.75], [10.07, 5.88, 8.49], [2.27, 7.99, 0.03], [5.89, 8.31, 5.24], [3.96, 2.93, 3.97], [8.2, 2.81, 6.05], [10.41, 2.26, 10.6], [5.6, 5.1, 11.09], [6.56, 0.07, 7.2], [7.98, 4.28, 10.01], [3.49, 8.82, 8.54], [0.83, 2.88, 0.85], [9.51, 9.56, 10.89], [3.0, 1.81, 1.82], [0.88, 0.22, 3.92], [8.43, 10.83, 1.29], [2.22, 5.42, 3.71], [2.71, 9.37, 4.43], [5.61, 1.84, 2.24], [8.02, 1.93, 8.7], [4.05, 11.29, 3.56], [4.45, 4.16, 1.73], [9.95, 2.93, 3.86], [1.85, 6.62, 8.85], [3.73, 6.91, 6.56], [10.47, 1.24, 1.76], [7.89, 10.31, 4.0], [10.11, 10.53, 5.56], [6.88, 9.33, 11.44], [9.32, 5.28, 5.24], [11.42, 0.97, 7.83], [4.07, 0.19, 6.44], [11.4, 6.56, 4.18], [0.4, 9.82, 0.34], [0.98, 4.08, 8.2], [4.12, 2.91, 11.18], [6.08, 1.05, 4.86], [0.89, 2.64, 3.39], [0.56, 5.95, 1.41], [2.98, 5.31, 11.36], [0.02, 9.88, 9.29], [1.88, 1.78, 5.67]], "Si": [[8.08, 6.71, 1.86], [4.23, 2.69, 2.41], [3.5, 2.35, 9.81], [9.77, 6.5, 4.23], [11.1, 9.19, 10.67], [5.46, 0.98, 6.38], [2.02, 9.52, 0.38], [8.39, 9.43, 0.46], [4.59, 3.84, 7.41], [3.56, 9.78, 3.12], [7.14, 5.44, 10.77], [4.26, 4.43, 0.13]], "Te": [[7.49, 11.52, 8.84], [1.14, 1.28, 1.95], [9.44, 11.57, 2.75], [5.91, 8.55, 9.97], [0.02, 1.86, 5.0], [1.25, 6.78, 2.9], [6.15, 0.25, 3.15], [8.38, 3.68, 4.44], [8.55, 9.47, 5.54], [5.24, 7.18, 3.88], [11.33, 5.0, 7.15], [3.38, 10.88, 9.19], [10.69, 3.55, 0.37], [8.17, 3.66, 8.06], [2.34, 7.78, 7.46], [9.17, 7.55, 8.47], [5.91, 6.83, 6.91]], "Zr": [[2.43, 3.73, 4.86], [0.17, 2.41, 9.08], [1.3, 6.31, 10.85], [11.07, 10.59, 7.48], [2.45, 11.26, 5.3]]}}, "density": {"method": "The volume that VASP's r²SCAN+rVV10 gave after the learned potential's quench.", "known_error": "It was 4% from the measured density (root mean square) in 45 oxide glasses and dense films.", "g_per_cm3": 4.34}, "thermal_conductivity": {"method": "Calculated by the harmonic theory of Allen and Feldman, in r²SCAN+rVV10 without spin, by our plane-wave PAW DFT code. That relaxed the cell's atoms again at its volume, to 0.003 eV/Å, and found its force constants by perturbation theory, at 500 eV and Γ. They were interpolated to 4×4×4 wavevectors, with the long-ranged forces of the Born charges. A mode's diffusivity sums its couplings to the others by the heat flux, and we gave that sum's delta function a Gaussian's standard deviation of 1.1 meV, which is four spacings of the lower half of the modes. The modes have Bose–Einstein statistics, and the structure is frozen at every temperature. Anharmonicity, the long free paths of sound waves, any electrons' heat and a film's interfaces are left out.", "known_error": "It usually reads low, and it failed its check on films. For about 55 bulk oxide glasses at room temperature, it gave a median 0.8 of the measured value, and 0.65 to 1.1 for eight in ten. About a quarter of those were measured as diffusivities, which we multiplied by our own heat capacities. For 19 oxide and nitride films the median was 0.8 too, but that range was 0.5 to 1.6, and it predicted the changes between one laboratory's films no better than assuming none. In–Zn and In–Ga–Zn oxides read 0.45 to 0.75, and no oxide of Hf or Zr could be checked. Other temperatures are nearly unchecked, and the cold values can be much lower still, as Si₃N₄'s was at 100 K.", "at_300_k_w_per_m_k": 0.598, "along_x_y_and_z_at_300_k_w_per_m_k": [0.612, 0.599, 0.581], "by_temperature_w_per_m_k": {"100 K": 0.348, "150 K": 0.45, "200 K": 0.517, "250 K": 0.564, "300 K": 0.598, "400 K": 0.642, "500 K": 0.668, "600 K": 0.685}}, "dielectric_response": {"method": "Perturbation theory in r²SCAN+rVV10 by our DFT code, on a shifted 2×2×2 mesh, with the ions' part from the harmonic modes at Γ. One soft mode can dominate that part in a cell.", "known_error": "These weren't themselves checked against measurements. In 356 oxide cells both constants were a median 2% above those of a method in VASP, whose static constant erred by about 25% against measured oxides. That one was 1.6 to 1.8 times too high for five of nine films with much La or Zr, and only 0.4 to 0.6 of the four highest measured constants, those of Nb₂O₅, SrTa₂O₆, LaLuO₃ and a bismuth borate.", "electronic_dielectric_constant": 3.55, "static_dielectric_constant": 13.6, "mean_born_charges_e": {"O": -2.04, "Si": 3.73, "Te": 4.07, "Zr": 5.03}}, "run_times": ["r²SCAN+rVV10 relaxation, perturbation theory with a field and Allen–Feldman sums in our DFT code (102 atoms): 700 s on 16 vCPUs (AMD EPYC)."]}